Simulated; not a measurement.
{"formula": "SnF2", "space_group": "C2/c", "property": "dielectric response", "method": {"name": "r²SCAN perturbation theory, at 0 K", "program": "dft", "known_error": "In our tests against measurements, in r²SCAN, electronic permittivities of main-group and closed-shell compounds were typically 4% too high (65 crystals), and static ones from 20 to 40 were 16% off (20, mostly measured at room temperature)."}, "notes": ["The indices and the reflectance, at normal incidence, hold well below the gap and above the vibrations, and the polarisability is by Clausius and Mossotti's relation. A single permittivity is a mean over directions, and the single index and the reflectance follow from the mean electronic permittivity. The principal indices are listed lowest first, and the birefringence is their spread.", "Tensors have x along a and y in the plane of a and b, and a Born tensor is that of the atom at its site's listed position, with a row for each direction of the field. An element's sites are numbered in the structure's order.", "The listed frequencies are harmonic, at Γ and transverse, with each degenerate set given once. Stability away from Γ wasn't calculated.", "The values leave out spin–orbit coupling.", "The remaining notes are on the crystal's structure and ground state.", "The gap of a halide in r²SCAN is typically 25 to 35% too narrow, by our tests."], "values": {"static_permittivity": 23.0, "electronic_permittivity": 3.46, "ionic_permittivity": 19.5, "refractive_index": 1.86, "principal_refractive_indices": [1.817, 1.852, 1.908], "birefringence": 0.091, "reflectance_below_the_gap": 0.09, "electronic_polarisability_Å3_per_formula_unit": 5.67, "static_permittivity_tensor": [[38.9, 0, -6.6], [0, 12.0, 0], [-6.6, 0, 18.1]], "electronic_permittivity_tensor": [[3.58, 0, 0.09], [0, 3.3, 0], [0.09, 0, 3.48]], "born_charges_e": [{"site": "Sn1", "mean": 3.22, "tensor": [[3.08, 0.37, 0.13], [0.44, 3.18, 0.11], [-0.11, 0.02, 3.4]]}, {"site": "Sn2", "mean": 2.99, "tensor": [[3.23, -0.11, -0.18], [-0.04, 3.02, 0.15], [-0.06, -0.03, 2.74]]}, {"site": "F1", "mean": -1.58, "tensor": [[-1.88, 0.79, -0.21], [0.51, -1.65, 0.66], [-0.16, 0.76, -1.2]]}, {"site": "F2", "mean": -1.51, "tensor": [[-0.8, 0.29, 0.5], [0.26, -1.63, -1.17], [0.43, -1.39, -2.1]]}, {"site": "F3", "mean": -1.59, "tensor": [[-1.56, 0.31, 0.34], [0.05, -1.52, 0.73], [0.35, 1.06, -1.69]]}, {"site": "F4", "mean": -1.54, "tensor": [[-2.06, -1.04, -0.6], [-0.85, -1.4, -0.43], [-0.46, -0.4, -1.15]]}], "infrared_active_frequencies_cm-1": [38, 47, 60, 63, 67, 70, 89, 91, 94, 107, 109, 112, 132, 144, 149, 162, 164, 179, 186, 191, 208, 213, 215, 215, 252, 299, 313, 345, 374, 407, 413, 434, 450], "permittivity_that_each_adds": [3.86, 0.29, 1.57, 4.41, 0.0, 0.04, 0.14, 0.04, 0.1, 0.13, 0.03, 1.22, 0.94, 1.19, 1.46, 0.17, 0.45, 1.34, 0.04, 0.09, 0.21, 0.06, 0.13, 0.0, 0.17, 0.0, 0.39, 0.47, 0.07, 0.37, 0.03, 0.05, 0.1], "other_optical_frequencies_cm-1": [37, 41, 50, 51, 68, 69, 84, 89, 91, 97, 101, 103, 109, 116, 137, 141, 158, 164, 172, 188, 195, 208, 209, 214, 240, 243, 265, 267, 322, 323, 353, 365, 373, 417, 419, 475], "highest_polar_longitudinal_frequency_cm-1": 509}, "structure": {"cell": {"a": 13.313, "b": 4.889, "c": 13.771, "beta": 109.55}, "sites": [["Sn", "8f", 0.1178, 0.0292, 0.1859], ["Sn", "8f", 0.1273, 0.489, 0.9415], ["F", "8f", 0.0278, 0.3172, 0.5814], ["F", "8f", 0.1144, 0.2147, 0.8196], ["F", "8f", 0.1784, 0.1588, 0.0424], ["F", "8f", 0.2376, 0.2447, 0.6932]], "relaxed_in": "r²SCAN", "starting_structure": "a measured one from the Crystallography Open Database"}, "ground_state": {"method": "r²SCAN", "program": "dft", "energy_above_hull_meV_per_atom": 0, "magnetic_order": "none"}, "notes_on_the_results": {"notes": ["Of the 19.5 that the ions add to the mean permittivity, 4.41 comes from the vibration at 63 cm⁻¹ (kinetic energy 63% F and 37% Sn), 3.86 from that at 38 cm⁻¹ (56% F and 44% Sn) and 1.57 from that at 60 cm⁻¹ (56% Sn and 44% F). The polar vibrations' mean frequency, weighted by what each adds and taken over inverse squares, is 64 cm⁻¹.", "The lowest optical vibration's kinetic energy is 81% Sn and 19% F, and the highest one's 90% F.", "The structure's symmetry forbids piezoelectricity."]}, "run_times": {"this_property": ["r²SCAN DFPT Γ-point phonons, permittivity and Born charges with their ground state (24 atoms, 25 k-points, further k-points of its own for the field's response): 2.5 min on 16 vCPUs (Intel Xeon)."]}}